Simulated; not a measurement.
{"formula": "La4SnGeTe2", "space_group": "P2/m", "property": "Mössbauer parameters", "of": {"nucleus": "119Sn"}, "method": {"name": "r²SCAN+rVV10", "program": "dft", "known_error": "In our tests its isomer shifts missed 27 measured ones by 0.12 mm/s on average, and its splittings were typically a quarter off, and too large for tin(II)."}, "notes": ["The parameters are for atoms at rest. Velocities are for the γ ray of 23.87 keV. The splitting has the sign of eQVzz, for the excited level's tabulated quadrupole moment Q of −132 mb (Stone, IAEA, INDC(NDS)-0833, 2021).", "The isomer shift is against CaSnO₃ or SnO₂, from the density at the nucleus by a straight line that is fitted to the measured shifts of 27 sites. How well it ranks similar crystals hasn't been tested.", "Spin–orbit coupling is left out, which can move the gradients at and beside Sn and Te. In our tests it moved some heavy elements' by next to nothing, and Bi's in Bi₂Se₃ by over half."], "values": {"sites": {"Sn": {"isomer_shift_mm_per_s": 2.01, "quadrupole_splitting_mm_per_s": 0.21, "Vzz_1e21_V_per_m2": -2.41, "asymmetry": 0.62, "Vzz_axis": "at 27° to its shortest bond (to La)"}}}, "structure": {"cell": {"a": 7.911, "b": 4.541, "c": 7.967, "beta": 109.19}, "sites": [["La", "2m", 0.2647, 0, 0.7719], ["La", "2n", 0.2529, 0.5, 0.2346], ["Sn", "1a", 0, 0, 0], ["Ge", "1e", 0.5, 0.5, 0], ["Te", "1f", 0, 0.5, 0.5], ["Te", "1g", 0.5, 0, 0.5]], "relaxed_in": "r²SCAN+rVV10", "starting_structure": "a calculated one from the Alexandria database"}, "ground_state": {"method": "r²SCAN+rVV10", "program": "dft", "energy_above_hull_meV_per_atom": 32, "magnetic_order": "none"}, "notes_on_the_results": {"notes": ["At Sn, a coarser mesh of k-points changes the quadrupole splitting by 0.02 mm/s.", "By Löwdin's projections, Sn's valence shell holds 1.39 s and 3.23 p electrons, of which the p orbital along the axis of Vzz holds 1.08 electrons, and the two across it 1.07 each on average. These counts move charge from anions to cations, so they compare only between sites with like neighbours, and to about 0.03 electron. In our tests an imbalance of under 0.2 electron followed the gradient poorly. In a few test crystals an s electron was worth about +3.6 mm/s of shift, and a p electron −0.4."]}, "run_times": {"this_property": ["r²SCAN+rVV10 single point with electric field gradients, 2 runs (8 atoms): 26 s (686 k-points) and 27 s (1,458 k-points) on 16 vCPUs (AMD EPYC).", "r²SCAN+rVV10 single point (8 atoms, 336 k-points): 22 s on 16 vCPUs (AMD EPYC).", "Together these used 20 vCPU-minutes."]}}